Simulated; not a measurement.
{"formula": "KV2O4(IO3)3", "space_group": "Ima2", "property": "effective masses", "method": {"name": "r²SCAN without spin–orbit coupling or phonons, as the bare bands' conductivity masses, averaged over each edge's carriers at 300 K", "program": "The DFT code and BoltzTraP2 26.3.1"}, "notes": ["A carrier's mass is the harmonic mean over directions.", "The distance to the next band is the least at one k-point, among the states within 0.1 eV of the edge.", "A density-of-states mass gives the effective density of states at 300 K, and can lie under the conductivity mass where a band isn't parabolic.", "Coordinates of k are in the reciprocal axes of the conventional cell.", "The remaining notes are on the crystal's structure and ground state.", "The gap in r²SCAN is typically 20 to 30% too narrow, by our tests."], "caution": "Some of these results are doubtful; see the notes after them.", "values": {"electron_mass_mₑ": 3.8, "electron_masses_by_direction_mₑ": {"along a": 2.1, "along b": 5.3, "along c": 8.7}, "electron_density_of_states_mass_mₑ": 3.4, "effective_density_of_conduction_states_at_300_K_per_cm3": 1.6e+20, "conduction_bottom_at": "zone-boundary point k = (1, 0, 0)", "distance_to_the_next_conduction_band_eV": 0.05, "hole_mass_mₑ": 2.3, "hole_masses_by_direction_mₑ": {"along c": 0.9, "along a": 8.8, "along b": 15}, "hole_density_of_states_mass_mₑ": 4.5, "effective_density_of_valence_states_at_300_K_per_cm3": 2.4e+20, "valence_top_at": "zone-boundary point k = (1, 0, 0)", "distance_to_the_next_valence_band_eV": 0.0}, "structure": {"cell": {"a": 13.806, "b": 10.267, "c": 8.093}, "sites": [["K", "4b", 0.25, 0.1064, 0.0047], ["V", "8c", 0.129, 0.017, 0.4594], ["I", "4b", 0.25, 0.7199, 0.2141], ["I", "8c", 0.0113, 0.2457, 0.2268], ["O", "4a", 0, 0, 0.5043], ["O", "4b", 0.25, 0.5191, 0.8795], ["O", "4b", 0.25, 0.6525, 0.4179], ["O", "8c", 0.0408, 0.1581, 0.9037], ["O", "8c", 0.1005, 0.11, 0.2551], ["O", "8c", 0.0973, 0.6597, 0.7982], ["O", "8c", 0.1496, 0.6175, 0.1309], ["O", "8c", 0.1531, 0.141, 0.5743]], "relaxed_in": "r²SCAN", "starting_structure": "a measured one from the Crystallography Open Database"}, "ground_state": {"method": "r²SCAN", "program": "dft", "energy_above_hull_meV_per_atom": 4, "magnetic_order": "none"}, "notes_on_the_results": {"on_the_method": {"known_error": "We have no test on bands as narrow as its electrons', whose masses depend strongly on the functional, and whose real carriers often hop as small polarons, while in our tests the holes' masses of nine semiconductors were 13% off HSE06's."}}, "run_times": {"this_property": ["r²SCAN single point with band energies, 5 runs (38 atoms, 3×3×3 k-mesh): from 24 s (bands at 24 k-points) to 3.9 min (bands at 320 k-points) on 16 vCPUs (AMD EPYC), summing to 10 min.", "r²SCAN single point with band energies (38 atoms, 3×3×3 k-mesh, bands at 1 k-point): 35 s on 4 vCPUs (Intel Xeon).", "BoltzTraP2, band interpolation and Boltzmann transport (38 atoms, 7 bands, 356 irreducible k-points): 4 s on 4 vCPUs (AMD EPYC).", "Together these used 2.8 vCPU-hours."]}}